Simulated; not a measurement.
{"formula": "As4Se3", "space_group": "R-3m", "property": "Seebeck coefficient against doping and temperature", "of": {"carriers": "electrons"}, "method": {"name": "Boltzmann equation at a constant relaxation time, on HSE06's bands with spin–orbit coupling, as our own script fitted them to its levels and r²SCAN's", "program": "The DFT code and BoltzTraP2 26.3.1", "known_error": "In our tests on five undoped semimetals at 300 K, it had the wrong sign in two, and missed the measured coefficients by 8 to 79 μV/K, while it gave another, Fe₂VAl, a false gap of about 1 eV. In later tests with the DFT code on ScAs and WSi₂, whose bands overlap by over 1 eV, it had the right signs, and missed their small coefficients by up to 7 μV/K. In our tests on 16 doped crystals with gaps under 1 eV in r²SCAN, it missed 66 measured coefficients by 20 μV/K in the median, and nine in ten by under 70."}, "notes": ["BoltzTraP2 interpolated the bands from 645 k-points that symmetry leaves distinct, and misses further points near the edges by about 2 meV.", "Each mass is that of one parabolic band with as many electrons and the same conductivity or Seebeck coefficient. Those are of the electrons alone, and count the undoped crystal's own among them.", "The values without an axis are for grains of all orientations side by side.", "While one sign of carrier conducts, the coefficient depends on how the relaxation time changes with energy, and not on its length. The second set of values has scattering in proportion to the density of states, which in doped crystals missed measurements by more, nearly always falling short, and sometimes had the wrong sign.", "The highest power factor is sought among the dopings of 10¹⁷ to 10²¹ per cm³ that give the coefficient the carriers' own sign, and leave the Fermi level within 0.5 eV of the gap.", "Doping only moves the Fermi level in the static crystal's bands, which is crude at 10²¹ per cm³. Phonon drag and polarons are left out, and whether the crystal can be so doped or so heated isn't calculated."], "caution": "Some of these results are doubtful; see the notes after them.", "structure": {"cell": {"a": 3.752, "c": 39.502}, "sites": [["As", "6c", 0, 0, 0.1501], ["As", "6c", 0, 0, 0.2891], ["Se", "3a", 0, 0, 0], ["Se", "6c", 0, 0, 0.4146]], "relaxed_in": "r²SCAN+rVV10", "starting_structure": "a calculated one from the Alexandria database"}, "values": {"net_doping_per_cm3": [1e+18, 1e+19, 1e+20, 1e+21], "seebeck_coefficient_microvolt_per_K": {"300 K": [-191, -273, -120, -29], "600 K": [-40, -131, -188, -61], "900 K": [-51, -76, -186, -91]}, "seebeck_coefficient_with_scattering_by_density_of_states_microvolt_per_K": {"300 K": [-26, -198, -56, -2], "600 K": [77, 15, -110, -11], "900 K": [64, 52, -60, -25]}, "seebeck_coefficient_by_axis_microvolt_per_K": {"a": {"300 K": [-222, -274, -118, -28], "600 K": [-47, -138, -185, -59], "900 K": [-50, -75, -184, -88]}, "c": {"300 K": [-97, -269, -129, -34], "600 K": [-18, -109, -196, -68], "900 K": [-53, -77, -192, -98]}}, "conductivity_over_relaxation_time_1e18_per_ohm_m_s": {"300 K": [0.44, 2.2, 19, 110], "600 K": [3.9, 4.3, 17, 110], "900 K": [9.7, 9.9, 17, 98]}, "conductivity_over_relaxation_time_by_axis_1e18_per_ohm_m_s": {"a": {"300 K": [0.5, 2.6, 23, 130], "600 K": [4.4, 4.9, 19, 120], "900 K": [11, 11, 19, 110]}, "c": {"300 K": [0.33, 1.4, 12, 84], "600 K": [2.9, 3.0, 11, 80], "900 K": [6.9, 7.0, 12, 73]}}, "undoped_seebeck_coefficient_microvolt_per_K": {"300 K": 10, "600 K": -29, "900 K": -48}, "undoped_seebeck_coefficient_with_scattering_by_density_of_states_microvolt_per_K": {"300 K": 134, "600 K": 83, "900 K": 65}, "undoped_seebeck_coefficient_by_axis_microvolt_per_K": {"a": {"300 K": -27, "600 K": -36, "900 K": -47}, "c": {"300 K": 102, "600 K": -8, "900 K": -50}}, "undoped_conductivity_over_relaxation_time_1e18_per_ohm_m_s": {"300 K": 0.39, "600 K": 3.9, "900 K": 9.7}, "undoped_conductivity_over_relaxation_time_by_axis_1e18_per_ohm_m_s": {"a": {"300 K": 0.41, "600 K": 4.4, "900 K": 11}, "c": {"300 K": 0.33, "600 K": 2.9, "900 K": 6.9}}, "undoped_carriers_of_each_sign_per_cm3": {"300 K": 7.9e+17, "600 K": 1e+19, "900 K": 3.3e+19}, "fermi_level_above_the_conduction_band_bottom_eV": {"300 K": [-0.07, -0.01, 0.08, 0.3], "600 K": [-0.09, -0.07, 0.04, 0.28], "900 K": [-0.11, -0.1, -0.01, 0.26]}, "conductivity_mass_in_electron_masses": {"300 K": [0.13, 0.13, 0.15, 0.25], "600 K": [0.16, 0.16, 0.17, 0.26], "900 K": [0.2, 0.2, 0.2, 0.29]}, "seebeck_mass_in_electron_masses": {"300 K": [0.86, 0.87, 0.97, 0.98], "600 K": [0.96, 0.97, 1.0, 1.0], "900 K": [1.0, 1.0, 1.0, 1.1]}, "highest_power_factor_over_relaxation_time_1e10_W_per_m_K2_s": {"300 K": 27, "600 K": 64, "900 K": 96}, "doping_at_that_power_factor_per_cm3": {"300 K": 9e+19, "600 K": 2e+20, "900 K": 4e+20}, "seebeck_coefficient_at_that_power_factor_microvolt_per_K": {"300 K": -124, "600 K": -146, "900 K": -141}, "gap_of_these_bands_eV": 0.14}, "ground_state": {"method": "r²SCAN+rVV10", "program": "dft", "energy_above_hull_meV_per_atom": 34, "magnetic_order": "none"}, "notes_on_the_results": {"notes": ["The bands are r²SCAN's, corrected by a fit to HSE06's own levels at 51 k-points. Near the edges the fit misses a point that is left out of it by about 20 meV, on average.", "The bands have a gap of 0.14 eV, against a gap of 0.07 eV in r²SCAN with spin–orbit coupling. A narrow gap or an overlap can change much with the method, and these results with it. HSE06 was made self-consistent on a thin k-mesh, which can widen a narrow gap by about 0.05 eV.", "Within 0.3 eV of their bottom, the conduction bands have minima at a point near k = (0, 0.06, 0.56) (6 valleys) and at a point near k = (0, 0.32, 1.23) (6 valleys, 0.07 eV higher). Here k is in the reciprocal axes of the conventional cell. Near the valence band's top the fit misses one of HSE06's own levels by 25 meV. Near the conduction band's bottom the fit misses one of HSE06's own levels by 34 meV, so a valley there may be only the fit's, and the electrons' masses and coefficients may be well off. Valleys with a barrier of under 15 meV between them count as one.", "If the real crystal has a gap, even HSE06 may leave it too narrow or closed, since the structure was relaxed without one, which can move the bonds that set it.", "The undoped crystal's own electrons and holes change the coefficient by 10 μV/K or more up to 10¹⁸ per cm³ at 300 K, up to 10¹⁹ at 600 K and up to 10²⁰ at 900 K, and the second set's often at heavier doping and lower temperature too. Those values hang on the gap, and on giving electrons and holes the same relaxation time.", "The undoped values hang on the gap, and the coefficient above all on the assumption that electrons and holes have the same relaxation time. At 600 and 900 K the two sets disagree even in its sign, so the bands alone don't settle it.", "The remaining notes are on the crystal's structure and ground state.", "Another structure of this formula, one from the Materials Project in space group Pnma, made of separate As₄Se₃ molecules, lies 14 meV per atom below the crystal.", "The ground state's bands, in r²SCAN+rVV10, touch or overlap only slightly, and that functional can close a real gap."]}, "run_times": {"this_property": ["r²SCAN single point, 2 runs (7 atoms): 4 s (100 k-points) and 7 s (256 k-points) on 4 vCPUs (AMD EPYC).", "r²SCAN single point with band energies, 5 runs (7 atoms, 128 k-points): from 8 s (bands at 22 k-points) to 15 s (bands at 89 k-points) on 4 vCPUs (AMD EPYC), summing to 55 s.", "r²SCAN single point with band energies (7 atoms, 128 k-points, bands at 528 k-points): 10 s on 16 vCPUs (AMD EPYC).", "r²SCAN+SOC single point with band energies, 10 runs (7 atoms, 128 k-points): from 9 s (bands at 25 k-points) to 22 s (bands at 127 k-points) on 16 vCPUs (AMD EPYC), summing to 2.7 min.", "r²SCAN+SOC single point with band energies (7 atoms, 128 k-points, bands at 5 k-points): 19 s on 4 vCPUs (AMD EPYC).", "Gaussian-process model of a hybrid's correction to the bands, 4 runs: 2 s each on 4 vCPUs (Intel Xeon), summing to 8 s.", "HSE06+SOC single point with band energies, 3 runs (7 atoms, 25 k-points, light settings): from 67 s (bands at 14 k-points) to 86 s (bands at 18 k-points) on 16 vCPUs (AMD EPYC), summing to 3.9 min.", "BoltzTraP2, band interpolation and Boltzmann transport (7 atoms, 6 bands, 645 irreducible k-points): 16 s on 4 vCPUs (Intel Xeon).", "BoltzTraP2, band interpolation and search for valleys (7 atoms, 6 bands, 645 irreducible k-points): 15 s on 4 vCPUs (Intel Xeon).", "Together these used 1.9 vCPU-hours."]}}